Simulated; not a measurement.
{"formula": "Na3VO4·3H2O", "space_group": "R3", "property": "second-order optical susceptibility", "method": {"name": "r²SCAN perturbation theory to third order, for the electrons at low frequency with the ions held", "program": "The DFT code, with our own scripts for the figures over directions", "known_error": "In our tests on 17 crystals with gaps over 1.5 eV in r²SCAN, a main entry was typically 15% from the one measured with infrared light and at worst 3 times it, in NaNO₂, and small entries were far rougher."}, "notes": ["The response has local fields but no excitons, and keeps r²SCAN's own gap, which is about 4.5 eV on its k-mesh, though a mesh can miss the band edges.", "d is half of χ⁽²⁾, in Voigt's notation with x along a and z along c. Symmetry, and Kleinman's at low frequency, gives the entries that aren't listed, and all change sign in the inverted crystal.", "A powder's d is Kurtz and Perry's root mean square over orientations, which ignores phase matching. The largest d is a size, without its sign.", "The groups that contain hydrogen are held in one orientation here. In a real crystal such groups often turn or are disordered, which can average their share of the effect away.", "The remaining notes are on the crystal's structure and ground state.", "In a chromate or an alkali metal's vanadate, the gap in r²SCAN can be too wide, as four were by 15 to 23% in our tests."], "values": {"powder_d_pm_per_V": 1.61, "largest_d_with_pump_and_harmonic_polarised_alike_pm_per_V": 2.35, "light_polarised_for_that_d": "at θ = 72° from z and φ = 35° from x", "d_pm_per_V": {"d22": 1.79, "d33": 1.59, "d31": -0.98, "d11": 0.43}, "refractive_indices_for_light_polarised": {"across c": 1.616, "along c": 1.647}, "miller_ratio_pm_per_V": 0.362}, "structure": {"cell": {"a": 8.438, "c": 7.711}, "sites": [["Na", "9b", 0.0188, 0.2317, 0], ["V", "3a", 0, 0, 0.5888], ["O", "3a", 0, 0, 0.8089], ["O", "9b", 0.0831, 0.2171, 0.5048], ["O", "9b", 0.1243, 0.6891, 0.8624], ["H", "9b", 0.0145, 0.6748, 0.1863], ["H", "9b", 0.0371, 0.8336, 0.3049]], "relaxed_in": "r²SCAN", "starting_structure": "a calculated one from the Materials Project"}, "ground_state": {"method": "r²SCAN", "program": "dft", "energy_above_hull_meV_per_atom": 0, "magnetic_order": "none"}, "notes_on_the_results": {"notes": ["Miller's ratio is the powder's d over the cube of the mean linear susceptibility. The run bounds its own numerical error at 0.01 pm/V in an entry of d."]}, "run_times": {"this_property": ["r²SCAN DFPT Raman tensors and χ⁽²⁾ with their ground state (17 atoms, 3×3×3 k-mesh, further k-points of its own for the field's response): 22 s on 16 vCPUs (AMD EPYC)."]}}